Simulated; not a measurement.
{"formula": "Nb3MnFe8", "space_group": "R3m", "property": "Bader charges", "method": {"name": "r²SCAN, with Bader's analysis of the density", "program": "our DFT code", "known_error": "In our tests on over 100 crystals, our DFT code's and VASP's mean charges of an element differed by 0.01 e in the median, and by about 0.3 e at most, in perchlorates, where our DFT code's match a calculation with all the electrons."}, "notes": ["Sites are numbered by element in the order of the structure's list, and are given only where an element's atoms differ by 0.05 e or more.", "A Bader charge is not an oxidation state: in a salt it's usually smaller, and in an alloy it also counts how the atoms share the space.", "Our own script averages the atoms' charges, and gives any maximum of the density on a bond between two like atoms of a non-metal or metalloid to those atoms.", "Electrons between the atoms, as in an electride, count as an atom's unless the density has a maximum there.", "The remaining notes are on the crystal's structure and ground state.", "r²SCAN puts the magnetic metals Cr, Fe and Co too low in energy beside many of their compounds, so one that has been made can seem unstable, most of all where that element is among its competing phases.", "r²SCAN can give a metal moments that are too large, or that the real one lacks, and can choose the wrong order."], "values": {"mean_charges_e": {"Nb": 0.9, "Mn": 0.37, "Fe": -0.39}, "charges_of_unlike_sites_e": {"Nb1": 0.95, "Nb2": 0.86, "Nb3": 0.9, "Fe1": -0.35, "Fe2": -0.43, "Fe3": -0.4, "Fe4": -0.37}, "mean_basin_volumes_Å3": {"Nb": 14.9, "Mn": 12.9, "Fe": 12.9}}, "structure": {"cell": {"a": 4.84, "c": 23.775}, "sites": [["Nb", "3a", 0, 0, 0], ["Nb", "3a", 0, 0, 0.1272], ["Nb", "3a", 0, 0, 0.5062], ["Mn", "3a", 0, 0, 0.628], ["Fe", "3a", 0, 0, 0.3151], ["Fe", "3a", 0, 0, 0.8151], ["Fe", "9b", 0.1669, 0.8331, 0.3982], ["Fe", "9b", 0.1671, 0.8329, 0.899]], "relaxed_in": "r²SCAN", "starting_structure": "a calculated one from the Alexandria database"}, "ground_state": {"method": "r²SCAN", "program": "our DFT code", "energy_above_hull_meV_per_atom": 4, "magnetic_order": "ferrimagnetic"}, "run_times": {"this_property": ["Our DFT code, r²SCAN single point with Bader charges (12 atoms, 784 k-points, spin-polarised): 79 s on 16 vCPUs (AMD EPYC)."]}}